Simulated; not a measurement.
{"material": "amorphous Al₄₈Si₃₈Hf₁₄ oxide", "family": "optical oxide films and glasses", "design": {"base": "Al", "second": "Si", "second_percent": 38, "third": "Hf", "third_percent": 14, "fourth": null, "fourth_percent": 0}, "nominal_atomic_percent": {"Al": 17.39, "Hf": 5.07, "O": 63.77, "Si": 13.77}, "method": "One cell of this glass, which learned potentials quenched from the melt and DFT then relaxed. One cell's values scatter about the glass's. Springs kept the hot anions from pairing. So fast a quench leaves more disorder than a real glass has, and the composition may really crystallise or unmix. VASP then calculated the cells in r²SCAN+rVV10 at one k-point, without spin. A cell counts as relaxed if no force is over 0.15 eV/Å. A learned potential proposes how the ions follow a strain or a field, and directions in which it slides are pinned. That can leave one cell's modulus a fifth too high. The moduli are Voigt's averages, an upper bound. Neighbours are counted within 1.32 times the cation's usual distance to its three nearest anions, and their means are over the cations. The mean bond length averages each kind of bond's median. The formation energy is from the elements' crystals and molecules, whose runs had their own cutoff and k-meshes, with no correction. The electrons' responses are plain r²SCAN's. The spectrum is of independent electrons on a finer mesh, with the empty bands raised by HSE06's shift. Tauc's line is fitted where α is 30,000 to 200,000 per cm, and no gap is given where it ends well below the cells' lowest transitions. The index is at 633 nm, from ε∞ in a finite field, with that spectrum's dispersion.", "check_against_measurements": {"summary": "Against measurements on dense films and bulk glasses of oxides and oxynitrides, this method's mean error, and its root-mean-square error in a change, were: density 1% low and 5% (45 cases); Young's modulus 18% low and 21% (29 cases); index 1% high and 3% (34 cases); dielectric constant κ 3% low and 37% (76 cases); Tauc gap 13% low and 23% (31 cases, and 1 with no value). Over amorphous materials of all sorts, they were 1% high and 2% for 50 bond lengths, and 1% high and 13% for 53 coordination numbers. No formation energy or thermal conductivity was compared.", "properties": {"density": {"bar": "met", "least_change_taken_as_resolved": "12%"}, "Young's modulus": {"bar": "missed, with an error in a change of 21% (23% among films), against a bar of 11% and 64% for predicting no change", "least_change_taken_as_resolved": "26%"}, "refractive index": {"bar": "missed, with an error in a change of 4.1% among films, against a bar of 3.5% and 19% for predicting no change", "least_change_taken_as_resolved": "7%"}, "dielectric constant κ": {"bar": "missed, with an error in a change of 37% (45% among films), against a bar of 15% and 90% for predicting no change", "least_change_taken_as_resolved": "57%"}, "Tauc gap": {"bar": "missed, with an error in a change of 23%, against a bar of 9% and 39% for predicting no change", "least_change_taken_as_resolved": "26%"}, "mean bond length": {"bar": "missed, with an error in a change of 2.7% among films, against a bar of 2% and 22% for predicting no change", "least_change_taken_as_resolved": "4%"}, "mean coordination number": {"bar": "missed, with an error in a change of 13% (15% among films), against a bar of 10% and 69% for predicting no change", "least_change_taken_as_resolved": "17%"}}}, "atoms_in_the_cell": {"Al": 16, "Hf": 5, "O": 62, "Si": 14}, "density_g_per_cm3": 3.686, "youngs_modulus_gpa": 103.008, "mean_coordination": 4.4, "mean_bond_length_angstrom": 1.78, "formation_energy_ev_per_atom": -3.172, "static_dielectric_constant": 7.112, "refractive_index": 1.646, "tauc_gap_ev": 6.215, "bulk_modulus_gpa": 75.123, "shear_modulus_gpa": 40.507, "electronic_dielectric_constant": 2.67, "hse06_gap_between_levels_at_gamma_ev": 5.791, "failures": [], "structure_from_the_learned_potential": {"cubic_cell_side_angstrom": 10.722, "positions_angstrom": {"Al": [[7.959, 3.987, 4.947], [6.987, 6.69, 6.248], [10.108, 8.481, 9.595], [4.636, 2.501, 1.761], [9.062, 10.618, 7.098], [5.549, 4.239, 6.987], [7.968, 9.25, 4.882], [5.695, 4.742, 10.089], [8.463, 10.132, 2.32], [8.429, 6.089, 0.083], [0.132, 10.589, 4.355], [7.448, 1.408, 0.769], [6.89, 2.161, 8.842], [0.371, 3.223, 4.23], [10.539, 1.947, 1.738], [6.369, 10.619, 7.627]], "Hf": [[2.512, 1.185, 10.689], [3.033, 4.876, 0.654], [4.279, 1.287, 6.081], [9.061, 6.774, 3.667], [5.408, 10.151, 0.134]], "O": [[4.813, 5.785, 7.263], [0.224, 1.535, 3.719], [7.294, 9.829, 6.404], [4.002, 5.487, 9.664], [3.612, 10.276, 9.643], [1.127, 0.588, 1.323], [1.942, 3.826, 4.574], [1.115, 5.283, 0.892], [4.112, 3.355, 3.201], [0.97, 3.114, 7.058], [0.425, 7.301, 8.998], [9.39, 3.177, 8.221], [6.769, 5.841, 0.022], [2.357, 1.192, 6.255], [7.246, 2.47, 4.686], [2.642, 2.897, 0.882], [9.442, 4.91, 10.072], [4.604, 10.157, 7.199], [3.404, 6.433, 1.723], [2.224, 5.937, 7.809], [2.052, 8.808, 1.786], [8.03, 5.18, 3.734], [7.89, 0.875, 8.077], [0.204, 6.022, 3.462], [10.388, 9.784, 2.757], [10.686, 9.341, 0.201], [3.93, 7.907, 8.628], [5.693, 1.638, 7.431], [0.678, 7.616, 6.366], [9.495, 10.142, 5.363], [9.718, 3.628, 5.478], [4.344, 3.416, 5.859], [8.978, 1.114, 1.718], [1.995, 1.547, 8.846], [9.377, 6.158, 1.59], [6.475, 9.42, 9.083], [4.604, 8.657, 1.068], [3.221, 7.838, 5.907], [8.221, 8.537, 3.137], [2.103, 9.461, 7.518], [6.364, 1.929, 2.212], [5.121, 0.921, 4.364], [10.638, 0.686, 7.323], [7.201, 7.14, 7.904], [8.377, 7.48, 5.436], [1.513, 9.679, 4.872], [6.115, 1.262, 10.174], [3.891, 5.659, 4.536], [7.032, 4.842, 6.197], [5.773, 7.408, 5.235], [10.589, 2.552, 0.015], [4.925, 3.839, 0.644], [8.022, 2.667, 10.292], [6.108, 3.795, 8.636], [8.522, 7.755, 10.111], [4.184, 0.847, 1.12], [3.951, 8.167, 3.533], [10.4, 5.431, 7.236], [7.238, 10.276, 1.012], [10.523, 3.669, 2.53], [7.48, 0.009, 3.739], [9.076, 9.189, 8.294]], "Si": [[0.005, 5.273, 2.023], [10.278, 3.85, 7.055], [3.521, 4.092, 4.494], [9.473, 3.339, 9.881], [0.742, 6.581, 7.62], [6.571, 1.354, 3.773], [1.853, 8.696, 6.068], [3.715, 6.349, 8.265], [3.548, 9.435, 8.24], [0.747, 9.702, 1.529], [3.488, 8.009, 2.011], [7.687, 8.344, 8.784], [1.261, 1.534, 7.409], [4.25, 7.222, 4.806]]}}, "structure_relaxed_by_dft": {"cubic_cell_side_angstrom": 10.687, "positions_angstrom": {"Al": [[7.938, 3.966, 4.921], [6.985, 6.658, 6.231], [10.073, 8.461, 9.554], [4.597, 2.477, 1.752], [9.034, 10.595, 7.078], [5.538, 4.198, 6.959], [7.937, 9.215, 4.869], [5.675, 4.738, 10.058], [8.442, 10.088, 2.305], [8.395, 6.081, 0.096], [0.131, 10.565, 4.341], [7.419, 1.394, 0.761], [6.865, 2.164, 8.815], [0.364, 3.22, 4.202], [10.512, 1.937, 1.733], [6.338, 10.599, 7.6]], "Hf": [[2.504, 1.17, 10.66], [3.049, 4.842, 0.686], [4.254, 1.283, 6.04], [9.071, 6.766, 3.664], [5.39, 10.098, 0.141]], "O": [[4.79, 5.74, 7.238], [0.222, 1.534, 3.695], [7.254, 9.796, 6.381], [3.977, 5.469, 9.65], [3.582, 10.225, 9.631], [1.124, 0.579, 1.333], [1.928, 3.819, 4.554], [1.125, 5.256, 0.859], [4.099, 3.391, 3.164], [0.975, 3.134, 7.064], [0.425, 7.278, 8.966], [9.334, 3.172, 8.188], [6.732, 5.843, 0.046], [2.332, 1.198, 6.205], [7.205, 2.454, 4.672], [2.646, 2.861, 0.924], [9.401, 4.892, 10.054], [4.571, 10.148, 7.191], [3.386, 6.387, 1.775], [2.206, 5.903, 7.76], [2.048, 8.761, 1.779], [8.055, 5.153, 3.71], [7.862, 0.88, 8.048], [0.254, 6.016, 3.438], [10.352, 9.737, 2.758], [10.656, 9.317, 0.195], [3.905, 7.872, 8.601], [5.674, 1.669, 7.382], [0.666, 7.59, 6.323], [9.465, 10.118, 5.352], [9.688, 3.6, 5.45], [4.33, 3.402, 5.821], [8.95, 1.102, 1.708], [2.041, 1.563, 8.805], [9.367, 6.168, 1.581], [6.439, 9.388, 9.048], [4.593, 8.584, 1.05], [3.221, 7.837, 5.91], [8.197, 8.5, 3.126], [2.067, 9.438, 7.508], [6.336, 1.915, 2.194], [5.077, 0.901, 4.317], [10.603, 0.705, 7.321], [7.179, 7.095, 7.891], [8.375, 7.456, 5.433], [1.51, 9.651, 4.839], [6.086, 1.241, 10.126], [3.863, 5.667, 4.532], [7.014, 4.819, 6.168], [5.772, 7.39, 5.233], [10.569, 2.525, 0.002], [4.926, 3.797, 0.624], [7.992, 2.653, 10.266], [6.099, 3.796, 8.615], [8.493, 7.741, 10.083], [4.168, 0.816, 1.131], [3.948, 8.175, 3.538], [10.331, 5.424, 7.197], [7.213, 10.224, 1.008], [10.494, 3.662, 2.504], [7.46, 0.002, 3.726], [9.042, 9.165, 8.26]], "Si": [[0.022, 5.266, 2.001], [10.234, 3.84, 7.027], [3.505, 4.1, 4.477], [9.442, 3.321, 9.848], [0.727, 6.558, 7.583], [6.539, 1.338, 3.749], [1.84, 8.679, 6.048], [3.693, 6.311, 8.237], [3.52, 9.4, 8.219], [0.748, 9.66, 1.532], [3.483, 7.97, 2.022], [7.654, 8.317, 8.753], [1.267, 1.548, 7.389], [4.246, 7.22, 4.807]]}}, "run_times": ["melt and quench on the learned potential PET-MAD-S 1.6 (with VASP's single points, to correct its pressure), 6 runs (97 to 102 atoms): 6,013 to 6,856 s each on 4 vCPUs (AMD EPYC, Intel Xeon).", "r²SCAN+rVV10 relaxation in VASP, 6 runs (97 to 102 atoms): 296 to 673 s each on 16 vCPUs (AMD EPYC).", "r²SCAN response to a field in VASP, 4 runs (97 to 102 atoms): 467 to 1,980 s each on 16 vCPUs (AMD EPYC, Intel Xeon).", "r²SCAN+rVV10 force constants in VASP, 4 runs (97 to 102 atoms): 473 to 742 s each on 16 vCPUs (AMD EPYC).", "r²SCAN+rVV10 elastic constants in VASP, 6 runs (97 to 102 atoms): 799 to 1,421 s each on 16 vCPUs (AMD EPYC, Intel Xeon).", "HSE06 levels in VASP, 4 runs (97 to 102 atoms): 119 to 290 s each on 16 vCPUs (AMD EPYC).", "r²SCAN optical spectrum in VASP, 4 runs (97 to 102 atoms): 565 to 757 s each on 16 vCPUs (AMD EPYC)."]}